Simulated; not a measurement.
{"formula": "TlSr(CO3)2", "space_group": "C2/c", "property": "plasma frequency and Fermi velocity", "method": {"name": "r²SCAN", "program": "The DFT code and BoltzTraP2 26.3.1", "known_error": "In our tests on 28 metals, its plasma frequencies missed the measured ones by 13% in the median and were mostly too high, most of all in the magnets Fe and FeSn, at 1.7 and 2.6 times the measured."}, "notes": ["BoltzTraP2 interpolated the bands from 1628 irreducible k-points. The sums over the Fermi surface are at 300 K, without spin–orbit coupling. The plasma frequency is Drude's, unscreened. All electrons are taken to have one mean free path λ, which isn't calculated. Correlations that make electrons heavier are left out."], "caution": "Some of these results are doubtful; see the notes after them.", "structure": {"cell": {"a": 9.248, "b": 9.704, "c": 6.584, "beta": 110.22}, "sites": [["Tl", "4e", 0, 0.0919, 0.25], ["Sr", "4e", 0, 0.6334, 0.25], ["C", "8f", 0.2602, 0.1602, 0.7667], ["O", "8f", 0.1314, 0.4246, 0.1524], ["O", "8f", 0.1198, 0.1212, 0.6531], ["O", "8f", 0.279, 0.2912, 0.7983]], "relaxed_in": "r²SCAN", "starting_structure": "a calculated one from the Alexandria database"}, "values": {"plasma_frequency_eV": 1.32, "rms_fermi_velocity_1e5_m_per_s": 2.89, "resistivity_times_mean_free_path_1e-16_ohm_m2": 85.0, "lowest_plasma_frequency_eV": 0.87, "highest_plasma_frequency_eV": 1.85, "resistivity_times_mean_free_path_along_best_axis_1e-16_ohm_m2": 49.1, "resistivity_times_mean_free_path_along_worst_axis_1e-16_ohm_m2": 171}, "ground_state": {"method": "r²SCAN", "program": "dft", "energy_above_hull_meV_per_atom": 79, "magnetic_order": "none"}, "notes_on_the_results": {"notes": ["The plasma frequency is 1.85 eV along [101], 1.03 along b and 0.87 at 20° from c, with a root mean square of 1.32. On their own k-mesh, these sums have 0.11 states per eV and atom at the Fermi level.", "The resistivity times λ is 49.1 × 10⁻¹⁶ Ω m² at 18° from the normal to the bc plane, 110 along b and 171 at 18° from c, with a harmonic mean of 85.0.", "In this method it has few carriers, whose number rests on a slight overlap of the bands, so these figures are only rough.", "The remaining notes are on the crystal's structure and ground state.", "The crystal's relaxation moved far from the starting structure.", "The ground state's bands, in r²SCAN, touch or overlap only slightly, and that functional can close a real gap."]}, "run_times": {"this_property": ["r²SCAN single point with band energies, 7 runs (20 atoms, 160 k-points): from 14 s (bands at 320 k-points) to 2.0 min (bands at 1,628 k-points) on 16 vCPUs, summing to 4.3 min.", "BoltzTraP2, band interpolation and Boltzmann transport, 4 runs (20 atoms, 2 bands): from 2 s (88 irreducible k-points) to 14 s (1,628 irreducible k-points) on 4 vCPUs (AMD EPYC), summing to 23 s.", "Together these used 70 vCPU-minutes."]}}